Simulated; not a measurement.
{"formula": "MgCdZn2Te4", "space_group": "I-42m", "property": "point defect", "of": {"defect": "Li on Mg's site"}, "method": {"name": "HSE06 supercell at one k-point, with the atoms held where r²SCAN+rVV10 left them after a search in PBEsol, and corrected for its size", "program": "VASP 6.6.1, with our DFT code for the band gap and the permittivities, and pydefect 0.10.1 for the correction"}, "notes": ["Charges from +1 to −1 were calculated, in a supercell of 48 atoms whose images lie 11.7 Å apart. There, at one mean-value k-point, away from Γ, VASP relaxed nine defect structures with PBEsol, and then, with r²SCAN+rVV10, the best at each charge that the defect held. A relaxation stops, often at its first step in the second functional, once it is predicted to gain under 4 meV more in the first or 8 meV in the second, and that gain is counted. One that runs out of steps may have up to 50 meV left. The size correction (after Kumagai and Oba) uses a static permittivity of 9.5 to 9.6 by axis.", "This Li has no valence electron left to give once the defect's charge is −1, so at +1 the further holes are on the host's atoms. Only the nearest neighbours are listed, so longer bonds may be left out.", "The remaining notes are on the crystal's structure and ground state.", "The gap in r²SCAN+rVV10 is typically 20 to 30% too narrow, by our tests.", "With spin–orbit coupling a gap in r²SCAN+rVV10 is usually too narrow, so it needn't be nearer the real one than the gap without."], "caution": "Some of these results are doubtful; see the notes after them.", "values": {"host_band_gap_eV": 2.24, "stable_charges": [1, 0, -1], "transition_levels": [{"charges": "+1/0", "above_valence_band_eV": null, "below_conduction_band_eV": null}, {"charges": "0/-1", "above_valence_band_eV": null, "below_conduction_band_eV": null}]}, "structure": {"cell": {"a": 6.249, "c": 12.684}, "sites": [["Mg", "2a", 0, 0, 0], ["Cd", "2b", 0, 0, 0.5], ["Zn", "4d", 0, 0.5, 0.25], ["Te", "8i", 0.2469, 0.2469, 0.134]], "relaxed_in": "r²SCAN+rVV10", "starting_structure": "a calculated one from the Alexandria database"}, "ground_state": {"method": "r²SCAN+rVV10", "program": "our DFT code", "energy_above_hull_meV_per_atom": 17, "magnetic_order": "none"}, "notes_on_the_results": {"notes": ["VASP then ran HSE06 on three of the defect's structures and on the perfect cell, with the atoms held. Those are the states that were stable in r²SCAN or might become so, and the hybrid hasn't tested any other charge. The valence-band top is the perfect cell's highest level, moved by r²SCAN's step from its k-point to the true top, and the gap of 2.2 eV is HSE06's by our DFT code. These values leave out spin–orbit coupling, which narrows the ground state's gap by 0.27 eV.", "A carrier is widely spread in the hybrid. In so small a cell its exchange with itself and the size correction then make its level too deep, so that isn't settled. In our tests such acceptors came out 0.15 to 0.35 eV deeper than measured.", "As the Fermi level rises through the gap, the defect's charge goes from +1 to 0, then −1. (+1/0) isn't settled, and came out 0.09 eV above the valence-band top and 2.15 eV below the conduction-band bottom. (0/−1) isn't settled, and came out 0.11 eV above the valence-band top and 2.12 eV below the conduction-band bottom.", "Counting from the valence-band top, the study from r²SCAN+rVV10's energies, in the same gap, has (0/−1) shallow, about 0.074 eV from the valence-band top by a hydrogen-like model.", "At a charge of −1, it has 4 Te at 2.68 Å, where Mg had 4 Te at 2.77 Å. At a charge of 0, with one unpaired electron and 60% of the atoms' spin on four Te, it has 4 Te at 2.66 to 2.74 Å, where Mg had 4 Te at 2.77 Å. At a charge of +1, it has 4 Te at 2.58 to 2.77 Å, where Mg had 4 Te at 2.77 Å, and lies 0.5 Å off the site, and 2 Te atoms have moved 0.8 Å off their sites, and two Te have formed a bond of 2.88 Å.", "At a charge of 0 a carrier has a wide orbital, which in so small a cell gains up to 0.09 eV too much by exchange with itself, so it may be bound that much less."], "on_the_method": {"known_error": "Only two deep acceptors' levels were checked, which were 0.06 and 0.13 eV deeper than measured."}}, "run_times": {"this_property": ["Our DFT code, r²SCAN single point, 2 runs (8 atoms): 4 s (36 k-points) and 11 s (147 k-points) on 4 vCPUs.", "Our DFT code, r²SCAN single point with band energies, 2 runs (8 atoms, 36 k-points): 6 s (bands at 17 k-points) and 15 s (bands at 39 k-points) on 4 vCPUs (AMD EPYC).", "Our DFT code, HSE06 single point with band energies (8 atoms, 75 k-points, bands at 3 k-points): 95 s on 16 vCPUs (AMD EPYC).", "Our DFT code, r²SCAN single point with band energies (8 atoms, 75 k-points, bands at 4 k-points): 10 s on 4 vCPUs (AMD EPYC).", "Our DFT code, r²SCAN DFPT Γ-point phonons, permittivity and Born charges with their ground state (8 atoms, 75 k-points, 6×6×6 k-mesh for the density and further k-points of its own for the field's response): 44 s on 16 vCPUs (AMD EPYC).", "pydefect, finite-size charge corrections, 10 runs: 2 to 3 s each on 4 vCPUs (AMD EPYC), summing to 22 s.", "Its runs, timed or not, include those on the perfect crystal, and the semilocal search for the defect's structures."]}}